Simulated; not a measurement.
{"formula": "Sr5Ca", "space_group": "Amm2", "property": "electric field gradients and quadrupole couplings", "method": {"name": "r²SCAN", "program": "dft", "known_error": "In our tests on 74 crystals, none a known magnet or with a U, 83 quadrupole couplings lay typically 10% from the measured ones, but small ones can be far off, and in four salts with nearly degenerate d orbitals Fe's Mössbauer splittings were mostly 1.6 to 3 times too large."}, "notes": ["The gradients are those of the magnetic state, whose order, uneven filling of the orbitals or slight distortion can give a site a gradient or an asymmetry that the structure's symmetry forbids."], "caution": "Some of these results are doubtful; see the notes after them.", "structure": {"cell": {"a": 6.915, "b": 4.253, "c": 22.053}, "sites": [["Sr", "2a", 0, 0, 0], ["Sr", "2a", 0, 0, 0.331], ["Sr", "2a", 0, 0, 0.6637], ["Sr", "2b", 0.5, 0, 0.2175], ["Sr", "2b", 0.5, 0, 0.8894], ["Ca", "2b", 0.5, 0, 0.5539]], "relaxed_in": "r²SCAN", "starting_structure": "a calculated one from the Alexandria database"}, "values": {"sites": null}, "ground_state": {"method": "r²SCAN", "program": "dft", "energy_above_hull_meV_per_atom": 0, "magnetic_order": "ferrimagnetic"}, "notes_on_the_results": {"notes": ["The gradients are for atoms at rest. Vzz is the tensor's principal value of largest size, in 10²¹ V/m², and η its asymmetry. C_Q is the size of eQVzz/h, for ⁴³Ca, which has spin 7/2 and Q = −40.8 mb (Stone, IAEA, INDC(NDS)-0833, 2021). A site's number counts its element's sites in the structure's order. None is given as a value, since a gradient at Ca didn't settle.", "The gradient at Ca didn't settle, since its Vzz of about +0.24 changes by 0.78 on a coarser mesh of k-points.", "Vzz at other sites: Sr1 +0.49, Sr2 +0.86, Sr3 +0.58, Sr4 +0.85 (with η = 0.80, so of unsure sign), Sr5 +0.79. Vzz at Sr is unsure, since it changes much with the k-points.", "At another element's site that isn't called unsure, a coarser mesh of k-points may change the gradient by up to a quarter, or by 0.04 × 10²¹ V/m² where it is small.", "The remaining notes are on the crystal's structure and ground state.", "DFT often gives a metal weak moments that the real one lacks, so this one's may not be real."]}, "run_times": {"this_property": ["r²SCAN single point with electric field gradients, 2 runs (6 atoms, spin-polarised): 4.0 min (675 k-points) and 12 min (1,260 k-points) on 16 vCPUs (AMD EPYC)."]}}